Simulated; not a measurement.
{"formula": "Hf4PdAg", "space_group": "P4/mmm", "property": "electric field gradients and quadrupole couplings", "method": {"name": "r²SCAN", "program": "our DFT code", "known_error": "In our tests on 74 crystals, 83 quadrupole couplings of various elements lay typically 10% from the measured ones, and within 25% four times in five, though small ones can be far off."}, "notes": ["The gradients are for atoms at rest. Vzz is the tensor's principal value of largest size. A coupling is the size of eQVzz/h, for the isotope's tabulated quadrupole moment Q (Stone, IAEA, INDC(NDS)-0833, 2021). A site's number counts its element's sites in the structure's order.", "Spin–orbit coupling is left out, which can move the gradients at and beside Hf. In our tests it moved some heavy elements' by next to nothing, and Bi's in Bi₂Se₃ by over half.", "The gradient at Pd is what is left of large parts that cancel. In our repeats of gradients over 0.3 × 10²¹ V/m² that passed our other checks, our DFT code's and VASP's sizes differed by over a quarter at 3 of 36 sites of Pd and 12 of 55 of Pt."], "caution": "Some of these results are doubtful; see the notes after them.", "structure": {"cell": {"a": 3.228, "c": 11.436}, "sites": [["Hf", "2g", 0, 0, 0.3299], ["Hf", "2h", 0.5, 0.5, 0.1531], ["Pd", "1a", 0, 0, 0], ["Ag", "1d", 0.5, 0.5, 0.5]], "relaxed_in": "r²SCAN", "starting_structure": "a calculated one from the Materials Project"}, "values": {"sites": {"Hf1": {"Vzz_1e21_V_per_m2": 7.04, "asymmetry": 0.0, "Vzz_axis": "along c", "isotope": "177Hf", "quadrupole_coupling_size_MHz": 574, "highest_NQR_line_MHz": 123}, "Hf2": {"Vzz_1e21_V_per_m2": 3.03, "asymmetry": 0.0, "Vzz_axis": "along c", "isotope": "177Hf", "quadrupole_coupling_size_MHz": 247, "highest_NQR_line_MHz": 52.8}, "Pd": {"Vzz_1e21_V_per_m2": -6.84, "asymmetry": 0.0, "isotope": "105Pd", "quadrupole_coupling_size_MHz": 109, "highest_NQR_line_MHz": 32.7}, "Ag": {"Vzz_1e21_V_per_m2": -7.03, "asymmetry": 0.0}}}, "ground_state": {"method": "r²SCAN", "program": "our DFT code", "energy_above_hull_meV_per_atom": 2, "magnetic_order": "none"}, "notes_on_the_results": {"notes": ["At Hf2, a coarser mesh of k-points changes the gradient by 8%.", "At Pd and Ag, a coarser mesh of k-points may change the gradient by up to a quarter, or by 0.04 × 10²¹ V/m² where it is small."]}, "run_times": {"this_property": ["Our DFT code, r²SCAN single point with electric field gradients (6 atoms, 3,240 k-points): 19 s on 16 vCPUs (AMD EPYC).", "Our DFT code, r²SCAN single point with electric field gradients (6 atoms, 1,536 k-points): 39 s on 4 vCPUs (AMD EPYC).", "Together these used 7.7 vCPU-minutes."]}}